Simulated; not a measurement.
{"defect": "a vacancy of O", "place": "1.9 Å into the amorphous GeO₂ from interface 1, Ge(001) under GeO₂", "stack": "GeO₂ on Ge(001)", "series": ["the O vacancy in a stack of GeO₂ on Ge(001), by its depth at interface 1, Ge(001) under GeO₂"], "model": "The clean cell has 193 atoms and is 11.4 × 11.4 Å in the plane. It repeats 18 Å of Ge and 11 Å of amorphous GeO₂, with no vacuum. In the plane the Ge has r²SCAN's lattice constant (a = 5.677 Å). The film is one small, fully bonded network of about 3.6 g/cm³, which stands in for the glass. The channel's atoms with one, two and three bonds to O number 4, 4 and 0 at interface 1, and 1, 4 and 3 at interface 2. The cell is one of 48 networks that were annealed by switching bonds under a model of springs, with six H atoms on chosen sorts of site. The learned potential PET-MAD relaxed the lowest, and r²SCAN chose among eight for a low energy, a clean gap, a small field in the channel and a usual density. The cell was aged until 47 anneals and pushes with PET-MAD proposed nothing that r²SCAN put 0.01 eV lower. r²SCAN then relaxed its atoms and its period. A real interface has many local structures, and this is only one.", "method": "Plane-wave PAW DFT in our DFT code, with waves that fade out about a cutoff of 510 eV and end at 561, the one k-point (¼, ¼, ¼) and 0.01 eV of Gaussian smearing. The meta-GGA r²SCAN and the screened hybrid HSE06 each relaxed all the atoms, at a fixed lattice. The learned potential PET-MAD, which knows no charge, relaxed 48 starts near this site and proposed 13 forms. Rough neutral single points, and then the relaxed states' orbitals, suggested which charges could be stable with the Fermi level between about -1.6 and 1.7 eV on HSE06's scale below. No charge past ±4 was tried, nor past ±2 in a cell that differs from the clean one only by an O atom or an added H. r²SCAN relaxed the likeliest forms, and some that were built by rule, with the charge +2 or 0. In each charge that it held, it also relaxed any new form among the lowest two that another learned potential found from those forms and 32 or more distortions. That search had two rounds, whose starts and forms are counted together, repeats included. The second had more and other distortions, and handed up to twice as many forms to r²SCAN. HSE06 relaxed the lowest of them and further starts, with the charge 0. Each charge's lowest state was then solved again, in every functional, with a free spin and a search for lower electronic states. A charge counts only if it stays at the defect. Its periodic images are removed by this study's own solution of Komsa and Pasquarello's model, with a Gaussian charge and a fitted dipole between layers of calculated permittivity, lined up at the far atoms. As a check, HSE06 relaxed each state again in a cell of twice the area, without that search. A layer's band edges are calculated apart, in the same functional on a k-mesh, and lined up by the potential at its inner atoms. They are the bulk material's, and lack a thin layer's confinement, though a monolayer's are those of the lone sheet. A crystal's have r²SCAN's shift from spin–orbit coupling, which nothing else has, and a glass's lie in the tails of its bands. No energy has vibrations or temperature.", "known_errors": "Against 10 measured levels of dangling bonds at Si and SiC under SiO₂, HSE06 was 0.58 eV off on average (28% of the gap). That failed our check, as it did no better between like cases than predicting no change. On Si its +1/0 levels were on average 0.31 eV too low (28%), and its 0/−1 levels 0.13 eV too high (12%). On SiC those of a C adatom over a second-layer C, which may not be the measured centre, were 2.01 eV too high (62%). Against 46 measured levels of main-group defects in bulk crystals, placed in the middle of such stacks' channels, HSE06 gave a value for 43, and was 0.13 eV off on average (7% of the gap). That missed our marks, but beat predicting no change between like cases. Against 24 measured levels of transition metals placed likewise, HSE06 was 0.18 eV off on average (13% of the gap). That passed our check. Against 9 measured levels in insulators, which are less surely assigned, HSE06 gave a value for 7, and was 0.54 eV off on average (8% of the insulator's calculated gap), mostly too low. That missed our marks, but beat predicting no change between like cases. Against 36 measured valence offsets at insulators, HSE06 was 0.73 eV off on average (36% of their size), mostly too low. That missed our marks, but beat predicting no change between like cases. HSE06's isotropic hyperfine couplings were a median of 22% from 9 measured ones. That missed our marks, but beat predicting no change between like cases. This stack's HSE06 barrier for holes from Ge into amorphous GeO₂, as a mean over its interfaces, is 0.64 eV (16%) under the median of 3 laboratories' measurements, which span 0.9 eV. A 4×4 k-mesh moved r²SCAN's formation energies of seven defects by up to 0.03 eV (about 1%) in a stack on Si that is 12 Å wide, and a Si vacancy's by 0.18 eV (about 5%) in one of 11 Å. The search for forms had one round unless the method says two, and it can miss a lower one, above all in a glass. After one round, a harder search put some charge over 0.1 eV lower in r²SCAN in 18 of 70 random defects, by 0.55 eV on average (19% of those formation energies) and up to 1.3. After two, a third round did so in 8 of 50 others, by 0.47 eV on average (23% of those formation energies) and up to 1.0. A state with fewer than two unpaired electrons had our DFT code's light search for lower electronic states, and its standard one lowered none of 180 such states. In 139 defects, VASP's r²SCAN levels on the same structures differed by 0.02 eV on average (0.8% of the first layer's HSE06 gap).", "notes": ["Other charges were tried only in r²SCAN, which gave none that HSE06 took up. This cell can't show a shallow level.", "The defect may have further levels in its own layer's wider gap, since a charge whose orbital lies in the bands of Ge can't be kept on it here."], "conventions": "Edges, levels and orbitals count from each functional's own valence edge of Ge, where that layer comes nearest to the defect. A formation energy has the Fermi level there, and exchanges atoms with O₂ molecules. Atoms keep their numbers in the clean stack. The near atoms' places count from the defect's centre, with z across the layers. Each is at its periodic image nearest that, so a bond may cross the cell's edge. An IAO charge is an atom's charge in our DFT code's intrinsic atomic orbitals.", "the_site_in_the_clean_stack_in_HSE06": {"atoms": [{"atom": "O141", "bonds_angstrom": ["Ge 1.741", "Ge 1.748"], "bond_angles_degrees": [121.9], "iao_charge": -0.85}], "distances_between_its_neighbours_angstrom": [3.05]}, "band_edges_eV": {"HSE06": {"Ge": {"valence": 0.0, "conduction": 0.67}, "amorphous GeO₂": {"valence": -3.5, "conduction": 1.69}}, "HISS": {"Ge": {"valence": 0.0, "conduction": 0.93}, "amorphous GeO₂": {"valence": -4.0, "conduction": 2.28}}, "TASK": {"Ge": {"valence": 0.0, "conduction": 0.73}, "amorphous GeO₂": {"valence": -3.08, "conduction": 2.15}}, "r²SCAN": {"Ge": {"valence": 0.0, "conduction": 0.26}, "amorphous GeO₂": {"valence": -2.82, "conduction": 1.12}}, "G₀W₀ from HSE06, in the bulk crystal, on HSE06's scale, with no like correction to the defect's levels": {"known_error": "G₀W₀'s edges aren't shown to be better than the hybrids'.", "Ge": {"valence": -0.51, "conduction": 0.27}}}, "lowest held charges as the Fermi level rises through the gap of Ge": {"HSE06": ["0"], "HISS": ["0"], "TASK": ["0"], "r²SCAN": ["0"]}, "charge_states": [{"charge": "0", "formation_energy_eV": {"HSE06": 2.78, "HISS": 3.03, "r²SCAN": 2.92}, "in_HSE06": {"net_spin_moment_mu_B": 0, "atoms": [{"atom": "Ge126", "bonds_angstrom": {"O147": 1.763, "O145": 1.769, "O156": 1.794, "Ge131": 2.414}, "bond_angles_degrees": [94.1, 105.6, 107.5, 111.3, 113.9, 121.2], "iao_charge": 1.23, "iao_charge_in_the_clean_stack": 1.64}, {"atom": "Ge131", "bonds_angstrom": {"O188": 1.726, "O192": 1.754, "O146": 1.782, "Ge126": 2.414}, "bond_angles_degrees": [94.2, 104.4, 109.9, 112.8, 115.3, 120.1], "iao_charge": 1.25, "iao_charge_in_the_clean_stack": 1.65}], "distances_across_the_defect_angstrom": {"Ge126–Ge131": 2.41}, "new_bonds_angstrom": {"Ge126–Ge131": 2.41}, "largest_move_of_a_host_atom_angstrom": {"within 5 Å": 0.67, "beyond": 0.4}, "included_correction_for_periodic_images_eV": 0.0, "near_atoms_angstrom": {"Ge131": [-1.18, 0.66, 0.27], "Ge126": [-0.3, -1.59, 0.15], "O188": [-0.51, 1.79, 1.39], "O192": [-1.22, 1.53, -1.25], "O145": [0.86, -2.05, -1.1], "O147": [0.08, -2.21, 1.75], "O146": [-2.82, 0.13, 0.72], "O134": [2.66, 1.25, -0.37], "O156": [-1.88, -2.32, -0.28], "Ge92": [1.8, -1.27, -2.45], "O172": [2.36, 0.53, 2.28], "Ge89": [-1.53, 1.0, -2.93], "Ge118": [2.82, 1.85, 1.25], "Ge122": [-3.35, -1.37, -0.02], "Ge97": [3.54, 0.02, -1.3], "Ge114": [-1.01, 2.48, 2.9], "O135": [1.82, 3.26, 1.39]}}, "change of HSE06's formation energy in a cell of twice the area, eV": -0.04, "higher_forms_without_the_electronic_search": {"r²SCAN": [{"eV_higher": 1.09, "net_spin_moment_mu_B": 0, "new_bonds_angstrom": {"Ge126–O146": 1.85}}, {"eV_higher": 1.2, "net_spin_moment_mu_B": 0, "new_bonds_angstrom": {"Ge97–O145": 1.75, "Ge126–Ge131": 2.47}, "broken_bonds_angstrom": {"Ge92–Ge97": 3.39, "Ge126–O145": 3.9}}]}}], "to_add_to_HSE06's_formation_energies_eV": {"with O from amorphous GeO₂ that is in equilibrium with the element Ge": -2.42}, "charges_tried_and_not_held": {"r²SCAN": {"+2": "a hole lay in the stack's own filled states, wholly or in part"}}, "agreement_of_the_functionals": {"formation_energies_of_one_sign": "1 of 1"}, "run_times": ["r²SCAN relaxation in our DFT code, 10 runs (192 to 193 atoms): 119 to 717 s each on 16 vCPUs (AMD EPYC, Intel Xeon, Intel Xeon 6975P-C).", "search of the defect's forms with the learned potential PET-MAD, 2 runs (192 atoms): 214 to 392 s each on 16 vCPUs (AMD EPYC).", "r²SCAN single point with a search for lower states in our DFT code, 2 runs (192 to 193 atoms): 159 to 168 s each on 16 vCPUs (AMD EPYC).", "r²SCAN rough single points on the proposed forms in our DFT code, 4 runs (192 atoms): 62 to 292 s each on 16 vCPUs (AMD EPYC, Intel Xeon).", "relaxations with a learned potential, and not DFT, 2 runs (192 atoms): 7 to 14 s each on one shared H100.", "HSE06 relaxation in our DFT code, 2 runs (192 to 193 atoms): 317 to 652 s each on 32 vCPUs (AMD EPYC, Intel Xeon).", "HSE06 single point with a search for lower states in our DFT code (193 atoms): 48 s on one H200.", "HSE06 single point with a search for lower states in our DFT code (192 atoms): 881 s on 32 vCPUs (AMD EPYC).", "HISS single point with a search for lower states in our DFT code (192 atoms): 878 s on 32 vCPUs (AMD EPYC).", "HISS single point with a search for lower states in our DFT code (193 atoms): 60 s on one H200.", "TASK single point with a search for lower states in our DFT code, 2 runs (192 to 193 atoms): 150 to 272 s each on 16 vCPUs (AMD EPYC, Intel Xeon).", "HSE06 relaxation in our DFT code (386 atoms): 55 s on one H200.", "HSE06 relaxation in our DFT code (385 atoms): 54 s on one H100."]}